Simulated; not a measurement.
{"formula": "Co2AsTe", "space_group": "P-6m2", "property": "plasma frequency and Fermi velocity", "method": {"name": "r²SCAN", "program": "The DFT code and BoltzTraP2 26.3.1", "known_error": "In our tests on 28 metals, its plasma frequencies missed the measured ones by 13% in the median and were mostly too high, most of all in the magnets Fe and FeSn, at 1.7 and 2.6 times the measured."}, "notes": ["BoltzTraP2 interpolated the bands from 1596 irreducible k-points. The sums over the Fermi surface are at 300 K, without spin–orbit coupling. The plasma frequency is Drude's, unscreened. All electrons are taken to have one mean free path λ, which isn't calculated. Correlations that make electrons heavier are left out.", "These are the figures of the magnetic order that is given, and can change much with that order.", "The remaining notes are on the crystal's structure and ground state.", "r²SCAN can give a metal moments that are too large, or that the real one lacks, and can choose the wrong order.", "r²SCAN puts the magnetic metals Cr, Fe and Co too low in energy beside many of their compounds, so this crystal's energy above the hull may be too high."], "values": {"plasma_frequency_eV": 4.31, "rms_fermi_velocity_1e5_m_per_s": 4.73, "resistivity_times_mean_free_path_1e-16_ohm_m2": 14.4, "lowest_plasma_frequency_eV": 4.15, "highest_plasma_frequency_eV": 4.38, "resistivity_times_mean_free_path_along_best_axis_1e-16_ohm_m2": 13.8, "resistivity_times_mean_free_path_along_worst_axis_1e-16_ohm_m2": 15.7, "spin_polarisation_of_current_percent": 52}, "structure": {"cell": {"a": 3.876, "c": 5.086}, "sites": [["Co", "2g", 0, 0, 0.2318], ["As", "1c", "1/3", "2/3", 0], ["Te", "1f", "2/3", "1/3", 0.5]], "relaxed_in": "r²SCAN", "starting_structure": "a calculated one from the Alexandria database"}, "ground_state": {"method": "r²SCAN", "program": "dft", "energy_above_hull_meV_per_atom": 127, "magnetic_order": "ferromagnetic"}, "notes_on_the_results": {"notes": ["The plasma frequency is 4.38 eV in the ab plane and 4.15 along c, with a root mean square of 4.31.", "The resistivity times λ is 13.8 × 10⁻¹⁶ Ω m² in the ab plane and 15.7 along c, with a harmonic mean of 14.4.", "The mean plasma frequency is 3.75 eV for the majority spin and 2.11 eV for the minority spin, which add in squares. In these sums the two spins have 0.18 and 0.34 states per eV and atom, with root-mean-square velocities of 7.01 and 2.86 × 10⁵ m/s. With one relaxation time, the current's spin polarisation is 52%, in favour of the majority spin."]}, "run_times": {"this_property": ["r²SCAN single point with band energies (4 atoms, 3,900 k-points, bands at 95 k-points, spin-polarised): 55 s on 4 vCPUs (Intel Xeon).", "r²SCAN single point with band energies, 7 runs (4 atoms, 3,900 k-points, spin-polarised): from 24 s (bands at 610 k-points) to 44 s (bands at 320 k-points) on 16 vCPUs (Intel Xeon), summing to 4.1 min.", "BoltzTraP2, band interpolation and Boltzmann transport, 4 runs (4 atoms, 8 bands): from 13 s (95 irreducible k-points) to 34 s (1,596 irreducible k-points) on 4 vCPUs (AMD EPYC), summing to 78 s.", "Together these used 74 vCPU-minutes."]}}